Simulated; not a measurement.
{"formula": "CaZnO2", "space_group": "Pna2_1", "property": "Bader charges", "method": {"name": "r²SCAN, with Bader's analysis of the density", "program": "our DFT code", "known_error": "In our tests on over 100 crystals, our DFT code's and VASP's mean charges of an element differed by 0.01 e in the median, and by about 0.3 e at most, in perchlorates, where our DFT code's match a calculation with all the electrons."}, "notes": ["A Bader charge is not an oxidation state: in a salt it's usually smaller, and in an alloy it also counts how the atoms share the space.", "Our own script averages the atoms' charges, and gives any maximum of the density on a bond between two like atoms of a non-metal or metalloid to those atoms.", "The remaining notes are on the crystal's structure and ground state.", "The gap in r²SCAN is typically 20 to 30% too narrow, by our tests."], "caution": "The crystal's structure or ground state is in some doubt; see the notes after the results.", "structure": {"cell": {"a": 6.136, "b": 7.158, "c": 5.151}, "sites": [["Ca", "4a", 0.1047, 0.1218, 0], ["Zn", "4a", 0.0729, 0.6293, 0.019], ["O", "4a", 0.047, 0.6073, 0.4016], ["O", "4a", 0.1031, 0.1405, 0.4508]], "relaxed_in": "r²SCAN", "starting_structure": "a calculated one from the Alexandria database"}, "values": {"mean_charges_e": {"Ca": 1.54, "Zn": 1.24, "O": -1.39}, "mean_basin_volumes_Å3": {"Ca": 12.9, "Zn": 11.4, "O": 16.1}}, "ground_state": {"method": "r²SCAN", "program": "our DFT code", "energy_above_hull_meV_per_atom": 91, "magnetic_order": "none"}, "notes_on_the_results": {"notes": ["The remaining notes are on the crystal's structure and ground state.", "Another structure of this formula, one built by analogy with a form of SrZnO₂, in space group Pnma, lies 57 meV per atom below the crystal."]}, "run_times": {"this_property": ["Our DFT code, r²SCAN single point with Bader charges (16 atoms, 180 k-points): 28 s on 4 vCPUs (AMD EPYC)."]}}